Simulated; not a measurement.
{"formula": "Cs4AuICl2", "space_group": "I4/mmm", "property": "Bader charges", "method": {"name": "r²SCAN+rVV10, with Bader's analysis of the density", "program": "our DFT code", "known_error": "In our tests on over 100 crystals, our DFT code's and VASP's mean charges of an element differed by 0.01 e in the median, and by about 0.3 e at most, in perchlorates, where our DFT code's match a calculation with all the electrons."}, "notes": ["A Bader charge is not an oxidation state: in a salt it's usually smaller, and in an alloy it also counts how the atoms share the space.", "Our own script averages the atoms' charges, and gives any maximum of the density on a bond between two like atoms of a non-metal or metalloid to those atoms.", "The values leave out spin–orbit coupling.", "The remaining notes are on the crystal's structure and ground state.", "In our tests on compounds of Rh, Ir, Pd, Pt or Au with oxygen or a halogen, the gap in r²SCAN+rVV10 was typically 30 to 50% narrower than HSE06's, which may itself be too wide.", "With spin–orbit coupling a gap in r²SCAN+rVV10 is usually too narrow, so it needn't be nearer the real one than the gap without."], "values": {"mean_charges_e": {"Cs": 0.82, "Au": -0.78, "I": -0.78, "Cl": -0.87}, "mean_basin_volumes_Å3": {"Cs": 40.9, "Au": 50.0, "I": 57.3, "Cl": 43.7}}, "structure": {"cell": {"a": 7.22, "c": 14.357}, "sites": [["Cs", "4c", 0, 0.5, 0], ["Cs", "4e", 0, 0, 0.2408], ["Au", "2a", 0, 0, 0], ["I", "2b", 0, 0, 0.5], ["Cl", "4d", 0, 0.5, 0.25]], "relaxed_in": "r²SCAN+rVV10", "starting_structure": "a calculated one from the Alexandria database"}, "ground_state": {"method": "r²SCAN+rVV10", "program": "our DFT code", "energy_above_hull_meV_per_atom": 90, "magnetic_order": "none"}, "notes_on_the_results": {"notes": ["The basins leave out 4% of the cell, where the density is under 0.001 electrons per bohr³."]}, "run_times": {"this_property": ["Our DFT code, r²SCAN+rVV10 single point with Bader charges (8 atoms, 5×5×5 k-mesh): 19 s on 4 vCPUs (Intel Xeon)."]}}